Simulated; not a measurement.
{"formula": "ZnMnTiS4", "space_group": "Imma", "property": "altermagnetism and spin splitting", "method": {"name": "r²SCAN", "program": "The DFT code and BoltzTraP2 26.3.1", "known_error": "Its classing of a given order agreed with a second analysis for all 137 antiferromagnets in our tests, and r²SCAN overstated the largest splitting by 40% in the one metal that we set against photoemission (Yang et al., arXiv:2405.12575)."}, "notes": ["These values belong to the calculated collinear order, which may well not be the real one, and another order would have others.", "The remaining notes are on the crystal's structure and ground state.", "Without a U, r²SCAN can turn an insulating sulfide or selenide with moments into a metal, as r²SCAN did GaV₄S₈ in our tests, though most such metals had no gap in HSE06 either.", "r²SCAN can give a metal moments that are too large, or that the real one lacks, and can choose the wrong order."], "caution": "The crystal's structure or ground state is in some doubt; see the notes after the results.", "structure": {"cell": {"a": 7.11, "b": 7.142, "c": 10.411}, "sites": [["Zn", "4e", 0, 0.25, 0.6142], ["Mn", "4a", 0, 0, 0], ["Ti", "4c", 0.25, 0.25, 0.25], ["S", "8h", 0, 0.0126, 0.2495], ["S", "8i", 0.2372, 0.25, 0.0158]], "relaxed_in": "r²SCAN", "starting_structure": "a calculated one from the Alexandria database"}, "values": {"is_altermagnet": true, "largest_spin_moment_within_a_sphere_μB": 4.08, "wave_type": "d", "mean_splitting_in_the_top_1_eV_of_filled_states_eV": 0.092, "mean_splitting_in_the_bottom_1_eV_of_empty_states_eV": 0.052, "largest_splitting_in_those_filled_states_eV": 0.684, "largest_spin_polarisation_of_a_current_percent": 29, "is_clearly_below_other_sorts_of_order": false, "best_other_order_less_best_altermagnet_meV_per_magnetic_atom": 1.3}, "ground_state": {"method": "r²SCAN", "program": "dft", "energy_above_hull_meV_per_atom": 54, "magnetic_order": "antiferromagnetic", "kind_of_order_is_decided_in_this_method": false}, "notes_on_the_results": {"notes": ["In the calculated order, spins are opposed in all of the Mn–Mn pairs at 3.57 Å. The real crystal's pattern can be another.", "It is an altermagnet, of d-wave type. No translation or inversion takes one spin's atoms to the other's, but a twofold rotation does. So the two spins' bands are split, with a sign that changes across two surfaces through Γ. Of the orders that were searched, the best that isn't an altermagnet lies within 4 meV per Mn of it, which is too close to rank. An order that alternates from cell to cell is no altermagnet. For each of the 4 distinct ways to double the cell, the one that is most like this order was also run, with no atom moved from this order's own relaxed structure. The lowest of those, which alternates across the (001) planes, lies 9.6 meV per Mn higher. The energy that is given for the best other order counts the lowest of the doubled cells too.", "The splittings leave out spin–orbit coupling, and are between each band and the same band of the other spin at its k-point. A mean splitting is over a mesh of 251 k-points that is skewed to keep off the planes where symmetry allows no splitting. The largest splitting found in the top 1 eV of the filled states is 0.68 eV, between −0.62 and +0.06 eV from the Fermi level, at the zone-boundary point k = (0, 0.5, 0.5). Bands are paired in order of energy, which understates a splitting where they cross. By BoltzTraP2, at 300 K and with one relaxation time for both spins, a current is polarised by up to 29%, one way along [0 3 2] and the other way along [0 3 −2]. Here k is in the reciprocal axes of the conventional cell.", "The remaining notes are on the crystal's structure and ground state.", "The magnetic order is undecided, since the lowest states are too close to rank with confidence."]}, "run_times": {"this_property": ["r²SCAN single point with band energies (14 atoms, 7×7×7 k-mesh, bands at 125 k-points, spin-polarised): 37 s on 16 vCPUs (AMD EPYC).", "BoltzTraP2, band interpolation and Boltzmann transport for one spin (14 atoms, 5 bands, 214 irreducible k-points): 3 s on 16 vCPUs (AMD EPYC).", "r²SCAN single point, 5 runs (spin-polarised): from 15 s (14 atoms, 6×6×6 k-mesh) to 53 s (28 atoms, 108 k-points) on 16 vCPUs (AMD EPYC), summing to 2.9 min.", "Together these used 57 vCPU-minutes."]}}